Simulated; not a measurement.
{"formula": "GaV4S8", "space_group": "F-43m", "property": "the elastic constants, and the bulk, shear and Young's moduli", "method": {"name": "small strains, starting from the crystal as relaxed in revPBE+D3", "program": "our DFT code", "run_in": "revPBE+D3", "as_run": ["Our DFT code strained the relaxed crystal, in revPBE+D3."], "in_general": "The cell is strained slightly along each independent direction, its atoms are relaxed, and the elastic constants are read from the stresses, in the ground state's own method and magnetic order. The moduli are Hill's means for a dense polycrystal at 0 K. They say how a perfect crystal gives at first, and nothing of when it yields or breaks. Our DFT code, VASP or ABINIT gives the forces and stresses, and our own scripts fit the constants to them. Outside our DFT code they also relax the atoms, and they correct VASP's stress for its cutoff.", "caveats": ["The ground state's runs didn't search the filling of the open d or f shell, so a state of lower energy, perhaps with a gap, may have been missed."]}, "notes": ["Our DFT code strained the relaxed crystal, in revPBE+D3."], "caution": "Some of these results are doubtful; see the notes after them.", "values": {"bulk_modulus_in_GPa": null, "shear_modulus_in_GPa": null, "Young's_modulus_in_GPa": null}, "structure": {"cell": {"a": 9.46}, "sites": [["Ga", "4a", 0, 0, 0], ["V", "16e", 0.3957, 0.3957, 0.3957], ["S", "16e", 0.1371, 0.1371, 0.1371], ["S", "16e", 0.6322, 0.6322, 0.6322]], "relaxed_in": "revPBE+D3", "starting_structure": "a measured one from the Crystallography Open Database"}, "notes_on_the_results": {"notes": ["Stiffness: no reliable result. A strained cell lies 2.1 meV per atom lower than it would if its stress were linear in the strain, so the stresses give no reliable elastic constants. That can happen where a strain lets an open shell's orbitals or spins settle into another state, or where the crystal is near an instability.", "A linear fit to the stresses all the same gives, in GPa, C₁₁ = 150, C₁₂ = 60.7, C₄₄ = 45.0 (atoms relaxed under strains of about 2%, averaged over magnetic domains). Hill's mean of those gives a bulk modulus of 90.5 GPa and a shear modulus of 44.9 GPa. These numbers may be far off, and don't count as results."]}, "run_times": {"this_calculation": ["Our DFT code, revPBE+D3 relaxation in a fixed cell for the elastic constants, 7 runs (13 atoms, 10×10×10 k-mesh, spin-polarised): from 2.5 min (3 steps) to 29 min (6 steps) on 16 vCPUs, summing to 96 min.", "Our DFT code, revPBE+D3 single point for the elastic constants (13 atoms, 10×10×10 k-mesh, spin-polarised): 56 s on 16 vCPUs (AMD EPYC).", "Together these used 26 vCPU-hours."]}}